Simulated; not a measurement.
{"series": "3 layers of MoSe₂", "what_changes": "the stacking", "about": "These values are gathered from the members' own records, and the series may have further members that aren't given here. A pair of members is compared in the methods that have both. The methods disagree on it if two put it in opposite orders, each by more than any stated margin, and it's otherwise too close to tell if one is within that margin. Signs are counted likewise. A percentage is null where the mean size is within the margin. Agreement between methods doesn't show that they're right.", "quantities": [{"quantity": "the potential's step, in mV", "methods_and_checks": ["Plane-wave PAW DFT in VASP, for free-standing layers with static nuclei, each in its method's own structure. Any values in HSE06 or the RPA are instead single points on the r²SCAN+rVV10 structures. Each layer's type of structure is assumed, and it may never have been made in that form. A stacking's letters are its planes' sites from the bottom, with capitals for the anions and a space between layers. A step is the electrostatic potential in the vacuum above less that below. r²SCAN+rVV10's steps are 10% off measured ones in bilayers and 20% in thicker stacks, for BN and dichalcogenides. It puts MoS₂'s above those of WS₂, MoSe₂ and WSe₂, where the one study of all four puts it lowest. Binding energies and gaps weren't checked against measurements. "], "members": [{"member": "AbA BaB AbA", "r²SCAN+rVV10": 0.0, "LDA": 0.0, "HSE06-D3(BJ)": 0.0}, {"member": "AbA BcB AbA", "r²SCAN+rVV10": 0.0, "LDA": 0.0, "HSE06-D3(BJ)": 0.0}, {"member": "AbA BcB CaC", "r²SCAN+rVV10": -98.4, "LDA": -138.9, "HSE06-D3(BJ)": -94.5}, {"member": "AbA BcB CbC", "r²SCAN+rVV10": -49.3, "LDA": -69.0, "HSE06-D3(BJ)": -47.5}, {"member": "AbA CaC AbA", "r²SCAN+rVV10": 0.0, "LDA": 0.0, "HSE06-D3(BJ)": 0.0}, {"member": "AbA CaC AcA", "r²SCAN+rVV10": 49.4, "LDA": 68.7, "HSE06-D3(BJ)": 47.4}], "agreement": {"margin": 2.0, "all methods": {"on_each_member's_sign": {"agree": 3, "disagree": 0, "too_close_to_tell": 3}, "on_each_pair's_order": {"agree": 12, "disagree": 0, "too_close_to_tell": 3}}, "LDA against r²SCAN+rVV10": {"on_each_member's_sign": {"agree": 3, "disagree": 0, "too_close_to_tell": 3}, "on_each_pair's_order": {"agree": 12, "disagree": 0, "too_close_to_tell": 3}, "mean_difference": -6.82, "mean_absolute_difference_as_percent_of_the_mean_size": 40.3, "mean_absolute_difference_in_changes_between_members_as_percent_of_their_mean_size": 40.4}, "HSE06-D3(BJ) against r²SCAN+rVV10": {"on_each_member's_sign": {"agree": 3, "disagree": 0, "too_close_to_tell": 3}, "on_each_pair's_order": {"agree": 12, "disagree": 0, "too_close_to_tell": 3}, "mean_difference": 0.617, "mean_absolute_difference_as_percent_of_the_mean_size": 3.9, "mean_absolute_difference_in_changes_between_members_as_percent_of_their_mean_size": 3.9}}}, {"quantity": "the binding energy per interface, in meV/Å²"}, {"quantity": "the gap, in eV", "methods_and_checks": ["Plane-wave PAW DFT in VASP, for free-standing layers with static nuclei, each in its method's own structure. Any values in HSE06 or the RPA are instead single points on the r²SCAN+rVV10 structures. Each layer's type of structure is assumed, and it may never have been made in that form. A stacking's letters are its planes' sites from the bottom, with capitals for the anions and a space between layers. A step is the electrostatic potential in the vacuum above less that below. r²SCAN+rVV10's steps are 10% off measured ones in bilayers and 20% in thicker stacks, for BN and dichalcogenides. It puts MoS₂'s above those of WS₂, MoSe₂ and WSe₂, where the one study of all four puts it lowest. Binding energies and gaps weren't checked against measurements. "], "members": [{"member": "AbA BaB AbA", "r²SCAN+rVV10": 1.185, "LDA": 0.913, "HSE06": 1.606}, {"member": "AbA BcB AbA", "r²SCAN+rVV10": 1.203, "LDA": 0.931, "HSE06": 1.625}, {"member": "AbA BcB CaC", "r²SCAN+rVV10": 1.199, "LDA": 0.924, "HSE06": 1.622}, {"member": "AbA BcB CbC", "r²SCAN+rVV10": 1.195, "LDA": 0.923, "HSE06": 1.616}, {"member": "AbA CaC AbA", "r²SCAN+rVV10": 1.205, "LDA": 0.938, "HSE06": 1.627}, {"member": "AbA CaC AcA", "r²SCAN+rVV10": 1.19, "LDA": 0.917, "HSE06": 1.612}], "agreement": {"margin": 0.01, "all methods": {"on_each_member's_sign": {"agree": 6, "disagree": 0}, "on_each_pair's_order": {"agree": 0, "disagree": 0, "too_close_to_tell": 15}}, "LDA against r²SCAN+rVV10": {"on_each_member's_sign": {"agree": 6, "disagree": 0}, "on_each_pair's_order": {"agree": 5, "disagree": 0, "too_close_to_tell": 10}, "mean_difference": -0.272, "mean_absolute_difference_as_percent_of_the_mean_size": 22.7, "mean_absolute_difference_in_changes_between_members_as_percent_of_their_mean_size": null}, "HSE06 against r²SCAN+rVV10": {"on_each_member's_sign": {"agree": 6, "disagree": 0}, "on_each_pair's_order": {"agree": 5, "disagree": 0, "too_close_to_tell": 10}, "mean_difference": 0.422, "mean_absolute_difference_as_percent_of_the_mean_size": 35.3, "mean_absolute_difference_in_changes_between_members_as_percent_of_their_mean_size": null}}}]}